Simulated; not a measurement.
{"reaction": "Si(NMe2)(OMe)3 → Si(NMe2)(OMe)2 + OMe", "what": "Loss of OMe from (dimethylamino)trimethoxysilane as a radical, in the gas", "ligands": {"NMe2": "dimethylamido", "OMe": "methoxo"}, "about": "Each species is calculated as one uncharged molecule in vacuum, in its lowest form found, whatever its form in a real solid, liquid or vapour. Molecules are chosen to fill series, and some have never been made.", "series": ["Loss of OMe from M(NMe2)(OMe)3 as a radical, in the gas", "Loss of X from Si(NMe2)X3 as a radical, in the gas", "Loss of OMe from Si(OMe)3Z as a radical, in the gas", "Loss of OMe from Si(OMe)ₙ(NMe2)₄₋ₙ as a radical, in the gas"], "method": {"program": "Our DFT code, in Gaussian basis sets, with all electrons and scalar relativity (X2C).", "structures": "Shapes, conformers and spins were searched with the learned potential OrbMol-v2. The lowest few of each spin were then relaxed in PBE0-D3(BJ), which also gave the harmonic vibrations. That used x2c-TZVPPall on C and H, and the energies' basis on other atoms.", "energies": "Single points on those structures, each with a search for lower electronic states, in x2c-TZVPPall (quadruple zeta from K on) with added diffuse functions, and with no counterpoise correction. Open shells are unrestricted, and so is a singlet where that lowers it. Each species has the spin that is lowest in ωB97M-V, which is the main method. ωB97M(2) is a double hybrid.", "CCSD(T)": "On restricted Hartree–Fock orbitals, in x2c-TZVPPall, plus MP2's change on going to x2c-QZVPPall with added diffuse functions. Hf to Hg instead have cc-pwCVTZ-PP and cc-pwCVQZ-PP, with core potentials. The valence is correlated, with any shells just under it, and the rest is frozen. It isn't extrapolated to a complete basis.", "ωB97M-V in PySCF": "A repeat in a second code, PySCF, on the same structures, in def2-TZVPPD, which has core potentials beyond Kr and otherwise no relativity.", "thermal_terms": "An ideal gas at 1 bar, of rigid rotors with PBE0-D3(BJ)'s unscaled harmonic vibrations. The entropy of modes under about 100 cm⁻¹ is damped by Grimme's formula. Only one conformer counts, so entropies and free energies of floppy molecules are rough. All the methods share these terms, and the spin–orbit shift.", "charges_and_bond_orders": "Intrinsic charges and spin populations come from our DFT code's own form of intrinsic atomic orbitals, and bond orders are Wiberg–Mayer indices in similar orbitals.", "spin_orbit_coupling": "Only degenerate radicals' first-order lowering is counted, from their PBE0 orbitals, or for a free atom from our DFT code's built-in PBE atom."}, "check_against_measurements": "This reaction counts as unchecked, as the check had too few cases like it. On 36 measured main-group bond enthalpies (nearly all to H, halogens or alkyls, and none of them to Ga or In), ωB97M-V is off by a mean of 10 kJ/mol (3.1%), and passes the marks that were set beforehand.", "check_of_the_search": "Of 139 random reactions that were searched again, with 2.5 times the effort and other random starts, 0 of 263 species and 2 of 32 saddles came out over 4 kJ/mol lower. The largest fall in a barrier was 41 kJ/mol (13%). The reaction enthalpies moved by a mean of 0.1 kJ/mol (0.04%). That leaves out 1 whose repeat hadn't ended.", "products_less_reactants": {"enthalpy_at_298_K_kJ_per_mol": {"ωB97M-V": 513.3, "PBE0-D3(BJ)": 479.7, "r²SCAN-D4": 472.9, "ωB97M(2)": 512.8, "CCSD(T)": 517.5, "ωB97M-V in PySCF": 513.9}, "agreement": "The 6 values agree on its sign. They span 45 kJ/mol, or 9% of ωB97M-V's.", "its_parts_kJ_per_mol": {"ωB97M-V electronic energy": 531.3, "spin–orbit shift": -0.8, "PBE0-D3(BJ) zero-point energy": -20.1, "heating to 298 K": 2.9}, "PBE0-D3(BJ)_entropy_at_298_K_J_per_mol_K": 180, "ωB97M-V_Gibbs_energy_at_1_bar_kJ_per_mol": {"298 K": 460, "500 K": 422, "700 K": 384}, "D3(BJ)_dispersion's_part_of_PBE0's_value_kJ_per_mol": 11.2}, "the_broken_bond_in_PBE0-D3(BJ)": {"ligand": "OMe", "distances_Å": {"Si–O": 1.637}, "bond_order": 0.75, "relaxed_force_constant_N_per_m": 466, "ligand's_intrinsic_charge_e": -0.46, "ligand's_Bader_charge_e": -0.83, "electronic_energy_to_part_the_unrelaxed_fragments_kJ_per_mol": 510, "their_relaxation_afterwards_kJ_per_mol": {"the rest": -8, "the ligand": -6}}, "ceilings_on_the_rate": {"method": "A rough ceiling, as no path was searched: the equilibrium constant, times the rate at which the two products would rejoin if every collision of hard spheres 5 Å across did so, and at most kT/h. A barrier to rejoining, a change of spin or the need to line up makes the real rate lower, perhaps by powers of ten. It's the forward rate alone, in the high-pressure limit, so a small molecule at a reactor's pressure can be far slower, and a surface far faster. The rates aren't checked against measurements, and an error of 10 kJ/mol changes one 8-fold at 300 °C. The methods share their entropies, whose error can be tenfold too, and isn't in the spread.", "200 °C": {"log10_of_the_rate_per_s": {"ωB97M-V": -37.2, "PBE0-D3(BJ)": -33.5, "r²SCAN-D4": -32.8, "ωB97M(2)": -37.2, "CCSD(T)": -37.7}, "spread_across_methods_in_powers_of_ten": 4.9, "in_ωB97M-V": {"set_by": "the products' parting", "ΔH_kJ_per_mol": 513, "log10_of_the_prefactor_of_exp(−ΔH/RT)_per_s": 19.4}}, "300 °C": {"log10_of_the_rate_per_s": {"ωB97M-V": -27.3, "PBE0-D3(BJ)": -24.3, "r²SCAN-D4": -23.7, "ωB97M(2)": -27.3, "CCSD(T)": -27.7}, "spread_across_methods_in_powers_of_ten": 4.1, "in_ωB97M-V": {"set_by": "the products' parting", "ΔH_kJ_per_mol": 512, "log10_of_the_prefactor_of_exp(−ΔH/RT)_per_s": 19.3}}, "400 °C": {"log10_of_the_rate_per_s": {"ωB97M-V": -20.4, "PBE0-D3(BJ)": -17.8, "r²SCAN-D4": -17.3, "ωB97M(2)": -20.4, "CCSD(T)": -20.7}, "spread_across_methods_in_powers_of_ten": 3.5, "in_ωB97M-V": {"set_by": "the products' parting", "ΔH_kJ_per_mol": 511, "log10_of_the_prefactor_of_exp(−ΔH/RT)_per_s": 19.3}}}, "species": [{"species": "Si(NMe2)(OMe)3", "name": "(dimethylamino)trimethoxysilane", "formula": "C5H15NO3Si", "spin": "singlet", "starts_relaxed": {"by the learned potential": 32, "by DFT, until clearly higher": 3}, "in_PBE0-D3(BJ)": {"bonds_to_the_centre": [{"ligand": "NMe2", "count": 1, "distances_Å": {"Si–N": 1.698}, "bond_order": 0.84, "relaxed_force_constant_N_per_m": 461, "ligand's_intrinsic_charge_e": -0.36}, {"ligand": "OMe", "count": 2, "distances_Å": {"Si–O": 1.627}, "bond_order": 0.77, "relaxed_force_constant_N_per_m": 488, "ligand's_intrinsic_charge_e": -0.45}, {"ligand": "OMe", "count": 1, "distances_Å": {"Si–O": 1.637}, "bond_order": 0.75, "relaxed_force_constant_N_per_m": 466, "ligand's_intrinsic_charge_e": -0.46}], "angles_degrees": {"N–Si–O": [106, 109, 117], "O–Si–O": [105, 106, 114]}, "centre's_charge_e": {"intrinsic": 1.74, "Bader": 3.24}, "dipole_moment_D": 0.84, "highest_filled_level_eV": -6.38, "orbital_gap_eV": 6.19, "zero_point_energy_kJ_per_mol": 556.5, "entropy_at_298_K_J_per_mol_K": 512, "strongest_harmonic_infrared_bands_[cm⁻¹,km/mol]": [[1145, 289], [1153, 285], [1217, 294], [2989, 179], [3022, 219]], "atoms_Å": "Si 0.000 0.000 0.000; C -0.225 2.590 -0.922; N -0.867 1.356 -0.540; C -2.255 1.286 -0.924; H -0.234 2.737 -2.010; H -0.736 3.448 -0.468; H 0.810 2.600 -0.582; H -2.835 2.087 -0.449; H -2.690 0.332 -0.626; H -2.384 1.390 -2.011; C 2.393 -0.183 1.200; O 1.251 0.574 0.868; H 3.107 0.479 1.693; H 2.142 -0.997 1.887; H 2.859 -0.611 0.309; C -0.108 -1.706 -2.066; O 0.655 -0.965 -1.144; H -0.719 -1.051 -2.696; H 0.575 -2.260 -2.710; H -0.765 -2.416 -1.557; C -1.681 -0.549 2.009; O -1.010 -0.972 0.845; H -2.302 -1.372 2.364; H -0.974 -0.278 2.799; H -2.323 0.316 1.813"}}, {"species": "Si(NMe2)(OMe)2", "name": "(dimethylamido)dimethoxosilicon", "formula": "C4H12NO2Si", "spin": "doublet", "⟨S²⟩_in_ωB97M-V": 0.752, "starts_relaxed": {"by the learned potential": 32, "by DFT, until clearly higher": 3}, "in_PBE0-D3(BJ)": {"bonds_to_the_centre": [{"ligand": "NMe2", "count": 1, "distances_Å": {"Si–N": 1.716}, "bond_order": 0.93, "relaxed_force_constant_N_per_m": 402, "ligand's_intrinsic_charge_e": -0.31}, {"ligand": "OMe", "count": 2, "distances_Å": {"Si–O": 1.645}, "bond_order": 0.81, "relaxed_force_constant_N_per_m": 430, "ligand's_intrinsic_charge_e": -0.46}], "angles_degrees": {"N–Si–O": [104, 110], "O–Si–O": [113]}, "centre's_charge_e": {"intrinsic": 1.23, "Bader": 2.39}, "centre's_intrinsic_spin_population": 0.72, "dipole_moment_D": 1.13, "highest_filled_level_eV": -5.27, "orbital_gap_eV": 3.65, "zero_point_energy_kJ_per_mol": 440.9, "entropy_at_298_K_J_per_mol_K": 459, "strongest_harmonic_infrared_bands_[cm⁻¹,km/mol]": [[1024, 158], [1107, 225], [1141, 231], [2995, 200], [3024, 120]], "atoms_Å": "Si 0.000 0.000 0.000; C 1.669 2.162 0.271; N 0.345 1.619 0.455; C -0.455 2.354 1.406; H 2.239 1.552 -0.431; H 2.231 2.211 1.213; H 1.611 3.180 -0.133; H -0.593 3.386 1.064; H -1.439 1.897 1.505; H 0.015 2.394 2.397; C 0.335 0.432 -2.637; O 0.660 -0.308 -1.475; H 0.808 -0.054 -3.491; H -0.745 0.464 -2.802; H 0.704 1.460 -2.567; C -2.378 -1.259 -0.213; O -1.648 -0.068 -0.019; H -2.180 -1.985 0.581; H -3.439 -1.010 -0.202; H -2.139 -1.724 -1.175"}}, {"species": "OMe", "name": "methoxyl radical", "formula": "CH3O", "smiles": "C[O]", "spin": "doublet", "⟨S²⟩_in_ωB97M-V": 0.754}], "run_times": ["search over shapes, conformers and spins, with the learned potential OrbMol-v2, 3 runs (5 to 25 atoms): 16 to 131 s each on 4 vCPUs (AMD EPYC).", "PBE0-D3(BJ) relaxations and vibrations, in our DFT code, 2 runs (20 to 25 atoms): 227 to 284 s each on 8 vCPUs (AMD EPYC).", "single points in four functionals, with PBE0's charges and bond orders, in our DFT code, 2 runs (20 to 25 atoms): 90 to 182 s each on 8 vCPUs (AMD EPYC).", "PBE0-D3(BJ) relaxations and vibrations, in our DFT code (5 atoms): 26 s on 4 vCPUs (AMD EPYC).", "single points in four functionals, with PBE0's charges and bond orders, in our DFT code (5 atoms): 17 s on 4 vCPUs (AMD EPYC).", "CCSD(T) in a triple-zeta basis, and MP2 in a quadruple-zeta one, in our DFT code (25 atoms): 22 s on one H200.", "CCSD(T) in a triple-zeta basis, and MP2 in a quadruple-zeta one, in our DFT code, in which at least one calculation stopped for want of memory (20 atoms): 127 s on 16 vCPUs (AMD EPYC).", "CCSD(T) in a triple-zeta basis, and MP2 in a quadruple-zeta one, in our DFT code (20 atoms): 1,121 s on 32 vCPUs (AMD EPYC).", "CCSD(T) in a triple-zeta basis, and MP2 in a quadruple-zeta one, in our DFT code (5 atoms): 16 s on 4 vCPUs (AMD EPYC).", "PBE0-D3(BJ) single points of the two unrelaxed fragments, in our DFT code (20 atoms): 10 s on 8 vCPUs (AMD EPYC)."]}